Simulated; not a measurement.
{"formula": "Bi3In5S12", "space_group": "C2/m", "property": "point defect", "of": {"defect": "Mg on In's site", "site": ["In", "2c", 0, 0, 0.5]}, "method": {"name": "HSE06 supercell at one k-point, with the atoms held where r²SCAN left them after a search in PBEsol, and corrected for its size", "program": "VASP 6.6.1, with our DFT code for the band gap and the permittivities, and pydefect 0.10.1 for the correction"}, "notes": ["This Mg has no valence electron left to give once the defect's charge is −1, so at +1 the further holes are on the host's atoms. Only the nearest neighbours are listed, so longer bonds may be left out.", "The remaining notes are on the crystal's structure and ground state.", "With spin–orbit coupling a gap in r²SCAN is usually too narrow, so it needn't be nearer the real one than the gap without."], "caution": "The crystal's structure or ground state is in some doubt; see the notes after the results.", "structure": {"cell": {"a": 33.42, "b": 3.893, "c": 14.465, "beta": 90.37}, "sites": [["Bi", "4i", 0.1344, 0, 0.4855], ["Bi", "4i", 0.3228, 0, 0.7698], ["Bi", "4i", 0.447, 0, 0.2903], ["In", "2a", 0, 0, 0], ["In", "2c", 0, 0, 0.5], ["In", "4i", 0.0699, 0, 0.22], ["In", "4i", 0.2179, 0, 0.9161], ["In", "4i", 0.3264, 0, 0.2799], ["In", "4i", 0.4022, 0, 0.0058], ["S", "4i", 0.0057, 0, 0.3186], ["S", "4i", 0.0621, 0, 0.9013], ["S", "4i", 0.1144, 0, 0.6816], ["S", "4i", 0.1251, 0, 0.1028], ["S", "4i", 0.1931, 0, 0.3483], ["S", "4i", 0.2217, 0, 0.7372], ["S", "4i", 0.2277, 0, 0.0902], ["S", "4i", 0.3185, 0, 0.459], ["S", "4i", 0.3376, 0, 0.1016], ["S", "4i", 0.397, 0, 0.6897], ["S", "4i", 0.4473, 0, 0.473], ["S", "4i", 0.4661, 0, 0.8947]], "relaxed_in": "r²SCAN", "starting_structure": "a calculated one from the Materials Project"}, "values": {"host_band_gap_eV": 2.09, "stable_charges": [1, -1], "transition_levels": [{"charges": "+1/-1", "above_valence_band_eV": 0.17, "below_conduction_band_eV": 1.92}]}, "ground_state": {"method": "r²SCAN", "program": "our DFT code", "energy_above_hull_meV_per_atom": 10, "magnetic_order": "none"}, "notes_on_the_results": {"notes": ["Charges from +1 to −1 were calculated, in a supercell of 120 atoms whose images lie 11.7 Å apart. There, at one mean-value k-point, away from Γ, VASP relaxed eleven defect structures with PBEsol, and then, with r²SCAN, the best at each charge that the defect held. A relaxation stops, often at its first step in the second functional, once it is predicted to gain under 4 meV more in the first or 8 meV in the second, and that gain is counted. One that runs out of steps may have up to 50 meV left. The size correction (after Kumagai and Oba) uses a static permittivity of 28 to 63 by axis. Of three sites it is on the one that is lowest at a charge of −1, by 0.11 and 0.22 eV in PBEsol. Its other charges were started only there, and on another site its levels may differ. Of the ten sites that In has, only three were calculated.", "VASP then ran HSE06 on two of the defect's structures and on the perfect cell, with the atoms held. Those are the states that were stable in r²SCAN or might become so, and the hybrid hasn't tested any other charge. The valence-band top is the perfect cell's highest level, moved by r²SCAN's step from its k-point to the true top, and the gap of 2.1 eV is HSE06's by our DFT code. These values leave out spin–orbit coupling, which narrows the ground state's gap by 0.12 eV.", "As the Fermi level rises through the gap, the defect's charge goes from +1 to −1. (+1/−1) lies 0.17 eV above the valence-band top and 1.92 eV below the conduction-band bottom. It takes more than one electron at once (negative U), and there the charge 0 lies 0.16 eV higher by a hydrogen-like estimate.", "Counting from the valence-band top, the study from r²SCAN's energies, in the same gap, has (+1/−1) at 0.12 eV.", "At a charge of −1, it has 6 S at 2.58 to 2.65 Å, where In had 6 S at 2.65 Å. At a charge of +1, it has 6 S at 2.45 to 2.71 Å, where In had 6 S at 2.65 Å, and lies 0.4 Å off the site, and one S atom has moved 0.9 Å off its site, and two S have formed a bond of 2.12 Å.", "The remaining notes are on the crystal's structure and ground state.", "The crystal's relaxation began in space group P1 with 40 atoms in the primitive cell, and ended within 0.03 Å of the higher symmetry of space group C2/m.", "The ground state's band edges weren't searched for again with spin–orbit coupling, so its gap with that may be too wide.", "Spin–orbit coupling narrows the gap in r²SCAN little, if at all. In our tests on such compounds of Pb, Bi or Po, that gap was typically 20 to 30% narrower than HSE06's, which may itself be too wide."], "on_the_method": {"known_error": "Only two deep acceptors' levels were checked, which were 0.06 and 0.13 eV deeper than measured."}}, "run_times": {"this_property": ["Our DFT code, r²SCAN single point, 2 runs (40 atoms): 12 s (10 k-points) and 76 s (48 k-points) on 16 vCPUs (Intel Xeon).", "Our DFT code, HSE06 single point with band energies (40 atoms, 6 k-points, bands at 4 k-points): 5.5 min on 32 vCPUs (Intel Xeon).", "Our DFT code, r²SCAN single point with band energies (40 atoms, 20 k-points, bands at 4 k-points): 17 s on 16 vCPUs (AMD EPYC).", "Our DFT code, r²SCAN DFPT Γ-point phonons, permittivity and Born charges with their ground state (40 atoms, 20 k-points, further k-points of its own for the field's response): 21 min on 16 vCPUs (Intel Xeon).", "Our DFT code, r²SCAN DFPT Γ-point phonons with their ground state (40 atoms, 64 k-points): 74 min on 16 vCPUs (Intel Xeon).", "pydefect, finite-size charge corrections, 15 runs: 2 to 6 s each on 4 vCPUs, summing to 52 s.", "Its runs, timed or not, include those on the perfect crystal, and the semilocal search for the defect's structures."]}}